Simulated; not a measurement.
{"formula": "La3Au4Sn2", "space_group": "C2/m", "property": "Mössbauer parameters", "of": {"nucleus": "197Au"}, "method": {"name": "r²SCAN", "program": "dft", "known_error": "Those of linear gold(I) were 11 to 38% too small, and those of square-planar gold(III) up to 1.9 mm/s off, most of all where the measured one is near zero."}, "notes": ["Spin–orbit coupling is left out, which can move the gradients at and beside Au and Sn. In our tests it moved some heavy elements' by next to nothing, and Bi's in Bi₂Se₃ by over half.", "The line was fitted to shifts from −1.47 to +2.45 mm/s, so one outside that range may be further off."], "structure": {"cell": {"a": 11.441, "b": 4.728, "c": 9.212, "beta": 112.9}, "sites": [["La", "2a", 0, 0, 0], ["La", "4i", 0.3517, 0, 0.3172], ["Au", "4i", 0.0821, 0, 0.4169], ["Au", "4i", 0.2828, 0, 0.9469], ["Sn", "4i", 0.365, 0, 0.7025]], "relaxed_in": "r²SCAN", "starting_structure": "a calculated one from the Alexandria database"}, "values": {"sites": {"Au1": {"isomer_shift_mm_per_s": null, "quadrupole_splitting_mm_per_s": 2.82, "Vzz_1e21_V_per_m2": 26.4, "asymmetry": 0.21, "Vzz_axis": "at 86° to its shortest bond (to Sn)"}, "Au2": {"isomer_shift_mm_per_s": null, "quadrupole_splitting_mm_per_s": 4.57, "Vzz_1e21_V_per_m2": 43.1, "asymmetry": 0.02, "Vzz_axis": "at 85° to its shortest bond (to Sn)"}}}, "ground_state": {"method": "r²SCAN", "program": "dft", "energy_above_hull_meV_per_atom": 15, "magnetic_order": "none"}, "notes_on_the_results": {"notes": ["The parameters are for atoms at rest. Velocities are for the γ ray of 77.3 keV. The splitting has the sign of eQVzz, for the ground level's tabulated quadrupole moment Q of +547 mb (Stone, IAEA, INDC(NDS)-0833, 2021). A site's number counts its element's sites in the structure's order.", "At Au1 the isomer shift comes out as +3.64 mm/s.", "At Au2 the isomer shift comes out as +4.85 mm/s.", "By Löwdin's projections in the DFT code, Au1's d orbitals hold 9.61 electrons, and dxy + dx²−y² − (dxz + dyz)/2 − dz² is −0.05, with z along the axis of Vzz; Au2's d orbitals hold 9.62 electrons, and dxy + dx²−y² − (dxz + dyz)/2 − dz² is −0.03, with z along the axis of Vzz. These counts move charge from anions to cations, so they compare only between sites with like neighbours, and to about 0.03 electron. A positive imbalance makes Vzz more positive, but uneven p orbitals, which aren't counted, often outweigh it.", "The isomer shift is against a source in Pt, from the density at the nucleus by a straight line that is fitted to the measured shifts of 12 sites. It misses those by nearly a fifth of their range, so the shift isn't given as a value."]}, "run_times": {"this_property": ["r²SCAN single point with electric field gradients (9 atoms, 1,728 k-points): 53 s on 16 vCPUs (Intel Xeon).", "r²SCAN single point with electric field gradients on a coarser k-mesh as a check (9 atoms, 810 k-points): 2.4 min on 4 vCPUs (Intel Xeon).", "r²SCAN single point (9 atoms, 480 k-points): 23 s on 16 vCPUs (AMD EPYC).", "Together these used 30 vCPU-minutes."]}}